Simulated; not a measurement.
{"material": "amorphous Sb₂₄As₁₇Se₅₁Te₈", "nominal_atomic_percent": {"As": 17.0, "Sb": 24.0, "Se": 51.0, "Te": 8.0}, "how_its_cells_were_made": "A learned potential (a NEP) cooled 6 melts of about 100 atoms (starting temperature 1200 K) at 0.7 K/ps, under 0.3 GPa, and another, PET-MAD, annealed them. VASP, in r²SCAN+rVV10 without spin, then relaxed each glass's atoms and volume at 0 K. The melts were cooled under a load, which was chosen to bring six trial glasses near their measured densities. So fast a quench leaves more disorder than a real glass has, and the composition may really crystallise or unmix.", "cell": "Number 5 of 6. One cell's values scatter about the glass's.", "atoms_in_the_cell": {"As": 17, "Sb": 23, "Se": 50, "Te": 8}, "structure": {"method": "A learned potential's quench, last relaxed in r²SCAN+rVV10 by our DFT code.", "cubic_cell_side_angstrom": 14.46, "positions_angstrom": {"As": [[12.55, 2.37, 8.3], [12.24, 7.34, 11.96], [11.7, 0.32, 9.3], [5.83, 6.25, 5.7], [11.18, 5.62, 6.52], [0.27, 4.69, 4.38], [4.1, 3.88, 0.74], [9.28, 13.79, 0.89], [1.91, 6.3, 11.81], [4.81, 11.03, 12.42], [13.06, 12.01, 3.38], [13.51, 5.24, 14.05], [2.56, 9.96, 12.4], [9.11, 8.99, 11.63], [13.4, 13.25, 8.33], [3.67, 11.89, 5.23], [7.39, 8.13, 7.76]], "Sb": [[0.43, 7.52, 6.73], [7.32, 3.34, 2.56], [8.69, 2.24, 8.5], [7.87, 9.61, 0.7], [8.96, 7.9, 4.43], [5.32, 7.25, 2.31], [13.7, 10.23, 14.2], [5.23, 0.18, 3.22], [10.14, 10.81, 6.56], [5.21, 5.41, 9.82], [2.36, 12.84, 0.58], [5.85, 1.48, 11.0], [3.35, 5.39, 4.89], [12.25, 4.57, 3.18], [2.15, 1.57, 12.48], [13.12, 1.05, 4.95], [9.07, 2.62, 13.85], [3.9, 10.55, 8.67], [12.7, 9.49, 9.25], [10.73, 12.33, 12.08], [7.58, 12.21, 9.89], [8.31, 13.4, 4.73], [0.83, 1.92, 1.78]], "Se": [[3.49, 14.27, 5.13], [3.71, 7.86, 12.4], [3.41, 4.46, 12.16], [4.35, 12.47, 10.48], [9.88, 10.34, 4.01], [9.8, 8.45, 7.63], [0.07, 2.4, 13.78], [11.61, 6.84, 14.24], [1.18, 4.45, 2.16], [4.81, 12.72, 14.1], [7.67, 5.97, 8.73], [6.58, 12.28, 3.21], [4.54, 3.22, 3.08], [0.75, 2.57, 5.38], [0.96, 6.78, 13.97], [2.07, 11.57, 7.01], [7.62, 5.03, 4.68], [8.34, 0.72, 10.66], [2.04, 10.23, 0.33], [12.73, 1.87, 2.46], [6.92, 3.86, 10.95], [8.01, 12.13, 12.45], [5.29, 9.54, 1.14], [0.66, 8.6, 9.07], [6.43, 4.38, 0.27], [7.82, 7.83, 13.26], [10.84, 0.64, 14.09], [3.85, 1.54, 0.03], [1.33, 13.48, 12.81], [8.68, 7.44, 1.9], [10.95, 10.0, 13.25], [13.33, 5.58, 7.62], [10.18, 11.63, 9.64], [6.93, 1.16, 4.94], [10.76, 3.64, 9.35], [2.83, 7.3, 3.19], [7.41, 0.86, 0.51], [10.12, 0.3, 7.45], [5.31, 1.36, 8.45], [10.17, 6.94, 10.82], [9.76, 4.03, 1.41], [10.09, 14.38, 3.1], [12.7, 10.29, 6.76], [13.11, 5.05, 11.68], [0.26, 13.56, 4.17], [5.96, 8.39, 4.55], [2.82, 6.62, 7.24], [11.06, 3.49, 5.23], [13.25, 12.48, 0.94], [11.68, 7.03, 4.61]], "Te": [[0.36, 10.1, 3.59], [4.01, 3.55, 8.01], [0.2, 2.5, 9.89], [13.22, 8.54, 1.95], [13.7, 11.85, 10.55], [6.69, 9.36, 10.0], [5.79, 11.44, 6.8], [1.05, 0.33, 8.37]]}}, "density": {"method": "The volume that VASP's r²SCAN+rVV10 gave after the learned potential's quench.", "known_error": "It was about 4% under the measured density in 32 chalcogenide glasses and films.", "g_per_cm3": 4.97}, "thermal_conductivity": {"method": "Calculated by the harmonic theory of Allen and Feldman, in r²SCAN+rVV10 without spin, by our plane-wave PAW DFT code. That relaxed the cell's atoms again at its volume, to 0.003 eV/Å, and found its force constants by perturbation theory, at 300 eV and Γ. They were interpolated to 4×4×4 wavevectors, with the long-ranged forces of the Born charges. A mode's diffusivity sums its couplings to the others by the heat flux, and we gave that sum's delta function a Gaussian's standard deviation of 0.35 meV, which is four spacings of the lower half of the modes. The modes have Bose–Einstein statistics, and the structure is frozen at every temperature. Anharmonicity, the long free paths of sound waves, any electrons' heat and a film's interfaces are left out.", "known_error": "It usually reads low, and it failed its check on changes. For about 35 chalcogenide glasses and films at room temperature, it gave a median of about 0.75 of the measured value, and 0.6 to 1.15 for eight in ten. Most bulk selenides read about 0.7, as did Ge₂Sb₂Te₅, the best-measured film, while one laboratory's films and two Te-rich glasses mostly read high. It followed the changes among bulk Ge–Ga–Se glasses, but among like tellurides it did worse than assuming none. Other temperatures are unchecked, and many such glasses soften or crystallise below 600 K.", "at_300_k_w_per_m_k": 0.145, "along_x_y_and_z_at_300_k_w_per_m_k": [0.165, 0.14, 0.13], "by_temperature_w_per_m_k": {"100 K": 0.131, "150 K": 0.139, "200 K": 0.142, "250 K": 0.144, "300 K": 0.145, "400 K": 0.146, "500 K": 0.146, "600 K": 0.146}}, "dielectric_response": {"method": "Perturbation theory in r²SCAN+rVV10 by our DFT code, on one shifted k-point, with the ions' part from the harmonic modes at Γ. One soft mode can dominate that part in a cell.", "known_error": "These weren't checked against measurements, and defect levels in a quenched cell's gap can inflate them. In 99 chalcogenide cells the electronic constant was a median 6% above that of a method in VASP, and the static one 9%. In this cell, the program warned that the k-points may be too few for this response.", "electronic_dielectric_constant": 10.2, "static_dielectric_constant": 27.5, "mean_born_charges_e": {"As": 1.6, "Sb": 2.94, "Se": -1.77, "Te": -0.76}}, "run_times": ["r²SCAN+rVV10 relaxation, perturbation theory with a field and Allen–Feldman sums in our DFT code (98 atoms): 1,091 s on 16 vCPUs (AMD EPYC)."]}